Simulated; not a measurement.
{"formula": "CaSb2", "space_group": "P2_1/m", "property": "electron–phonon coupling and superconductivity", "method": {"name": "Harmonic phonons and their coupling to the electrons by linear response in r²SCAN, without spin–orbit coupling, and then the isotropic Eliashberg equations, with an assumed μ* of 0.13, the conventional value (arXiv:cond-mat/9604124), which we take at the phonons' root mean square energy", "program": "dft", "known_error": "In our tests on 39 superconductors it gave 0.3 to 5.5 times the measured transition temperature, and typically 1.3 times, on 20 its λ was typically 1.5 times the value inferred from experiment, and a few metals that hardly superconduct, or don't, got transitions of up to 12 K."}, "notes": ["The mesh of phonons stands for a supercell 11 Å wide. The electrons' smearing of 0.4 eV, with which the phonons were calculated, can hide a weak charge-density wave. For the sums over the Fermi surface, the phonons and their coupling were interpolated onto a much denser mesh.", "Our own script gets the gap at 0 K, which is Δ and not 2Δ, from the isotropic transition by Mitrović's fit, the coherence length from that gap, and the penetration depth from λ and the plasma energy, as means over directions for a crystal without defects."], "caution": "Some of these results are doubtful; see the notes after them.", "values": {"electron_phonon_coupling_lambda": 0.57, "lambda_by_the_element_that_moves": {"Ca": 0.08, "Sb": 0.49}, "three_lowest_branches_share_of_lambda_percent": 40, "most_strongly_coupled_share_of_the_zone_that_gives_half_of_lambda_percent": 13, "superconducting_temperature_K": 1.1, "superconducting_temperature_at_other_mu_star_K": {"0.10": 1.6, "0.16": 0.64}, "superconducting_temperature_anisotropic_K": 1.7, "superconducting_temperature_by_mcmillans_formula_K": 1.2, "superconducting_temperature_by_allen_and_dynes_formula_K": 1.2, "superconducting_gap_meV": 0.16, "gap_spread_percent": 140, "london_penetration_depth_nm": 130, "coherence_length_nm": 420, "sommerfeld_coefficient_with_phonon_enhancement_mJ_per_K2_per_mol_of_formula_units": 1.8, "states_of_both_spins_at_fermi_level_per_eV_per_atom": 0.17, "plasma_energy_eV": 2.0, "root_mean_square_fermi_speed_1e6_m_per_s": 0.51, "coupling_weighted_logarithmic_mean_phonon_energy_meV": 8.0, "coupling_weighted_root_mean_square_phonon_energy_meV": 10, "lambda_times_mean_square_phonon_energy_meV2": 57, "phonon_energy_below_which_half_of_lambda_lies_meV": 7.4, "highest_phonon_energy_meV": 25}, "measured": ["The measured electron–phonon coupling is 0.458, by McMillan's formula, from the critical and Debye temperatures, on a single crystal (Oudah et al., arXiv:2106.06175, 2021).", "The measured superconducting critical temperature is 1.52 K, by heat capacity, on a single crystal (Oudah et al., arXiv:2106.06175, 2021).", "The measured Sommerfeld coefficient is 1.78 mJ/K² per mole of formula units, from 0.55 to 4 K, by heat capacity, on a single crystal (Oudah et al., arXiv:2106.06175, 2021).", "The coupling isn't measured directly. It is fitted to a tunnelling spectrum, or worked out from the critical temperature with an assumed Coulomb repulsion.", "A measured coefficient includes the enhancement of the electrons' mass by phonons and by spin fluctuations.", "Measured: Sommerfeld coefficient 0.593 mJ/(K² mol of atoms) (from 0.55 to 4 K, by heat capacity, on a single crystal).", "Measured: electron–phonon coupling constant 0.458 (monoclinic, single crystal, by McMillan's formula, specific heat and Tc)."], "structure": {"cell": {"a": 4.724, "b": 4.187, "c": 9.069, "beta": 106.37}, "sites": [["Ca", "2e", 0.0635, 0.25, 0.2148], ["Sb", "2e", 0.4825, 0.25, 0.8843], ["Sb", "2e", 0.7038, 0.25, 0.4824]], "relaxed_in": "r²SCAN+rVV10", "starting_structure": "a calculated one from the Materials Project"}, "ground_state": {"method": "r²SCAN+rVV10", "program": "dft", "energy_above_hull_meV_per_atom": 0, "magnetic_order": "none"}, "notes_on_the_results": {"notes": ["The values aren't for the structure given, but for the one to which it relaxes again in r²SCAN without dispersion forces, where its volume is 2.4% larger.", "The density of states is averaged over much less than 0.1 eV, and a mean over that range differs from it.", "The anisotropic transition temperature is from equations that let the gap vary over the Fermi surface, and follow the density of states away from the Fermi level. At a quarter of that temperature, the middle 90% of the states at the Fermi level have gaps of 0.01 to 0.31 meV, a spread of 137% of their mean.", "With an eighth of the points on the mesh for the Fermi surface, λ comes out 3% lower, and the transition 0.1 K lower. The full mesh's density of states is within 3% of the converged one. The phonons' own mesh wasn't refined. The phonons were calculated directly at none of the wavevectors that would double the primitive cell, so an instability there could be missed.", "A run warned that the anisotropic equations gave gaps of both signs. An assumed μ* can then stand for too little repulsion, so their transition temperature may be too high."]}, "run_times": {"this_property": ["r²SCAN single point, 2 runs (6 atoms): 5 s (48 k-points) and 19 s (528 k-points) on 4 vCPUs (AMD EPYC).", "r²SCAN relaxation (6 atoms, 224 k-points, 7 steps): 9 s on 16 vCPUs (AMD EPYC).", "r²SCAN DFPT electron–phonon coupling with its ground state, Boltzmann resistivity and Eliashberg equations (6 atoms, 243 k-points, 9-point q-mesh, 4,608-point fine k- and q-mesh): 39 min on 60 vCPUs (Intel Xeon).", "Together these used 39 vCPU-hours."]}}